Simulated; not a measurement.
{"formula": "Eu2Pt3Sn5", "space_group": "Cmc2_1", "property": "orbital make-up of the electronic states", "method": {"name": "r²SCAN, with Löwdin's projections of the states", "program": "our DFT code", "known_error": "In our tests on 61 crystals, our DFT code and VASP agreed within 0.05 eV on a centre and 1 point on a share nine times in ten, but another choice of orbitals often changes a share by 10 to 60% of itself, and typically moves a centre by 0.1 eV, or by 0.3 for an early metal's d and 0.7 for a metal's p."}, "notes": ["Our DFT code projects the states on free atoms' orbitals, made orthogonal by Löwdin's method, and our own script averages over energy, so counts and shares are approximate.", "A shell's centre is the mean energy of the middle 80% of its filled states, over all its element's atoms, and its marks are the means around their 10% and 90% points. Its count includes its share of the bonds, so a formally empty shell has one too.", "Energies are from the Fermi level, and states are counted down to −12 eV, or −17 for Eu 5d, Sn 5s and Sn 5p. A shell may have gaps between its marks, so its centre is a mean and needn't be a level. Weight in a distant band can pull a mark far out, and the centre too.", "Densities of states are of both spins, and are converged to about 5%, except beside narrow peaks and in dips. Those at the Fermi level are averaged over about 0.1 eV, so beside a steep edge they take in its tail.", "The rest of the states lies in shells that aren't named, such as most elements' outer s, or in no orbital, as between the atoms. Most metals' empty p shells aren't projected on, so their neighbours' counts and shares take in part of that weight.", "The d shell of Eu is wide enough to take in part of the neighbours' states, so its weight in the filled states and at the Fermi level can be too high.", "These states are calculated without spin–orbit coupling, which would split Eu 4f, Pt 5d and Sn 5p.", "The remaining notes are on the crystal's structure and ground state.", "r²SCAN puts Eu's filled 4f levels too high, which narrows the gap of a compound of divalent Eu or closes it, and its volume can be 5% too small.", "r²SCAN can choose the wrong magnetic order in a metal."], "caution": "The crystal's structure or ground state is in some doubt; see the notes after the results.", "structure": {"cell": {"a": 4.54, "b": 26.808, "c": 7.414}, "sites": [["Eu", "4a", 0, 0.0226, 0], ["Eu", "4a", 0, 0.3264, 0.019], ["Pt", "4a", 0, 0.1067, 0.7415], ["Pt", "4a", 0, 0.2786, 0.527], ["Pt", "4a", 0, 0.4484, 0.7848], ["Sn", "4a", 0, 0.0972, 0.3736], ["Sn", "4a", 0, 0.2051, 0.8146], ["Sn", "4a", 0, 0.2095, 0.2374], ["Sn", "4a", 0, 0.381, 0.4914], ["Sn", "4a", 0, 0.4516, 0.1637]], "relaxed_in": "r²SCAN", "starting_structure": "a calculated one from the Open Quantum Materials Database"}, "values": {"filled_shells": {"Eu 5d": {"electrons_per_atom": 1.9, "centre_eV": -3.47, "lower_mark_eV": -8.4, "upper_mark_eV": -0.6}, "Eu 4f": {"electrons_per_atom": 6.8, "centre_eV": -0.35, "lower_mark_eV": -0.6, "upper_mark_eV": -0.2}, "Pt 5d": {"electrons_per_atom": 9.0, "centre_eV": -3.66, "lower_mark_eV": -5.1, "upper_mark_eV": -2.1}, "Sn 5s": {"electrons_per_atom": 1.4, "centre_eV": -7.6, "lower_mark_eV": -9.9, "upper_mark_eV": -2.3}, "Sn 5p": {"electrons_per_atom": 2.5, "centre_eV": -3.33, "lower_mark_eV": -6.9, "upper_mark_eV": -0.7}}, "states_at_the_fermi_level_per_eV_per_atom": 0.48, "mean_states_per_eV_per_atom_in_ranges_from_the_fermi_level": {"−1.5 to 0 eV": 1.34, "−0.3 to 0 eV": 1.99, "0 to 0.3 eV": 0.31, "0 to 1.5 eV": 0.34}, "shares_at_the_fermi_level_percent": {"Eu 4f": 48, "Sn 5p": 23, "Eu 5d": 10, "Pt 5d": 9, "Sn 5s": 5, "the rest": 4}, "states_at_the_fermi_level_per_eV_per_atom_of_its_element": {"Eu 5d": 0.25, "Eu 4f": 1.16, "Pt 5d": 0.14, "Sn 5s": 0.045, "Sn 5p": 0.22}}, "ground_state": {"method": "r²SCAN", "program": "our DFT code", "energy_above_hull_meV_per_atom": 0, "magnetic_order": "antiferromagnetic", "kind_of_order_is_decided_in_this_method": false}, "notes_on_the_results": {"notes": ["Within 1.5 eV of the Fermi level the density of states, per eV and atom and averaged over about 0.1 eV, is highest (3.97) at −0.35 eV. It stays above half of that from −0.53 to −0.18 eV. Within 1.5 eV of the Fermi level it is lowest (0.20) at +0.55 eV.", "The remaining notes are on the crystal's structure and ground state.", "The magnetic order is undecided, since the lowest states are too close to rank with confidence.", "Spin–orbit coupling takes the ground state's density of states at the Fermi level from 0.48 to 0.70 per eV per atom. So large a change may come from a sharp peak, and is then unreliable."]}, "run_times": {"this_property": ["Our DFT code, r²SCAN single point with density of states (40 atoms, 75 k-points, 405-point k-mesh for the density of states, spin-polarised): 47 min on 16 vCPUs (Intel Xeon)."]}}